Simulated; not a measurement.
{"material": "rutile TiO₂ with 1 Y for Ti and 1 interstitial H in 16 formula units, in the lowest arrangement found, stress-free", "wanted": "its energy against competing phases", "series": ["rutile TiO₂ with 1 M for Ti and 1 interstitial H in 16 formula units, in the lowest arrangement found, stress-free: M changes", "rutile TiO₂ with n times 1 Y for Ti and 1 interstitial H, in the lowest arrangement found, stress-free: the share changes", "rutile TiO₂ with 1 Y for Ti in 16 formula units, made neutral, in the lowest arrangement found, stress-free: what makes it neutral changes"], "method": "Plane-wave PAW DFT in VASP 6.6.1 (a patched build, r10), at 0 K and without spin, in a neutral periodic cell, Ti₁₅YHO₃₂. It has a cutoff of 600 eV, mostly the GW potentials, a correction for Pulay stress, and 8 k-points, moved a quarter of a step off Γ. The learned potential PET-MAD relaxed all 10 distinct arrangements of the added and missing atoms. It then searched for distortions from 214 shaken starts, and PBEsol relaxed its lowest 6 minima and went on from the lowest. The arrangements had two searches, of which the second and longer favoured symmetric ones, and replaced the first only if PBEsol put it 3 meV per formula unit lower. Each functional relaxed the atoms and the lattice itself, and went on downhill wherever a vibration at Γ was unstable, alone or with a strain, whose stiffness was taken from the learned potential. So only distortions with this cell's period were tried. Each other phase has its own search and relaxations, in a cell and on a k-mesh of its own. HSE06's energies are for the r²SCAN+rVV10 structures, as PBEsol's on a fine k-mesh plus the hybrid's change from it on a coarse one.", "definitions": "A formula unit is that of the undoped host, TiO₂, with its share of any added or missing atoms. Energies have no zero-point or thermal part, and no surfaces. A cell's framework is the bonds of the cations on Ti's sites, up to 1.3 times each one's mean length. The cell counts as its phase while it keeps most of the ideal framework's bonds, gains few others, and keeps roughly its shape, so it may be tilted, distorted, or rebuilt around a dopant. Coordinations are Hoppe's effective ones.", "known_errors": ["Against measurements, where the first method is judged by marks that were set beforehand.", "The enthalpy from undoped rutile to anatase, brookite and α-PbO₂-type TiO₂, in r²SCAN+rVV10, PBEsol, the LDA and HSE06: 3 changes are off by 169%, 287%, 240% and 305% of their mean size (mark 50%); the sign is right in 0, 0, 0 and 0 of 3 (mark 100%). That misses.", "Every method here puts undoped anatase, brookite and α-PbO₂-type TiO₂ below rutile, though all three are measured to lie above it.", "In four cases, finer k-meshes moved these energies by up to 1.5 meV per formula unit (6% of that difference), and HSE06's by up to 4 meV (1% of that one).", "A doped cell is one arrangement, and not an average over them. So the arrangement, and the cell's shape, can decide the sign of a change, and of a trend with the share.", "The learned potential slightly favours polar forms. Of the first 135 cells that were searched again from another seed, two ended lower, by 1 and 4 meV per formula unit. "], "the anatase phase's energy over the rutile one's, in meV per formula unit": {"r²SCAN+rVV10": 8.3, "PBEsol": -49.9, "LDA": -21.7, "HSE06": -80.8, "methods_agree_on_the_sign": "no"}, "changes": {"from": "rutile TiO₂, stress-free", "the anatase phase's energy over the rutile one's, in meV per formula unit": {"r²SCAN+rVV10": 12.6, "PBEsol": 12.9, "LDA": 12.9, "HSE06": 10.5, "methods_agree_on_the_sign": "yes"}}, "each_phase_in_r²SCAN+rVV10": {"rutile": {"space_group": "P1", "a_b_c_A": [4.587, 4.661, 2.991], "volume_per_formula_unit_A3": 31.98, "mean_bond_A_and_coordination": {"Ti": [1.951, 5.8], "Y": [2.193, 6.0], "H": [0.98, 1.0]}, "framework's_bonds": {"ideal": 96, "lost": 0, "new": 0}, "largest_shift_from_an_ideal_site_A": 0.32, "HSE06_gap_eV": 3.48}, "anatase": {"space_group": "Pm", "a_b_c_A": [3.8, 3.795, 9.721], "volume_per_formula_unit_A3": 35.04, "mean_bond_A_and_coordination": {"Ti": [1.944, 5.8], "Y": [2.179, 5.9], "H": [0.972, 1.0]}, "framework's_bonds": {"ideal": 96, "lost": 1, "new": 0}, "largest_shift_from_an_ideal_site_A": 0.56, "HSE06_gap_eV": 3.72}}, "run_times": ["a search with the learned potential PET-MAD, 2 runs (49 atoms): 211 to 279 s each on 16 vCPUs (AMD EPYC, Intel Xeon).", "a search with the learned potential PET-MAD, 2 runs (49 atoms): 368 to 498 s each on 32 vCPUs (AMD EPYC).", "PBEsol relaxation in VASP, 14 runs (49 atoms): 177 to 1,508 s each on 32 vCPUs (AMD EPYC, Intel Xeon).", "PBEsol forces on displaced atoms in VASP, 32 runs (49 atoms): 1,089 to 2,686 s each on 32 vCPUs (AMD EPYC, Intel Xeon).", "r²SCAN+rVV10 relaxation in VASP, 4 runs (49 atoms): 1,045 to 3,180 s each on 32 vCPUs (AMD EPYC, Intel Xeon).", "PBEsol permittivity and Born charges by perturbation theory in VASP, 3 runs (49 atoms): 1,584 to 4,575 s each on 32 vCPUs (Intel Xeon).", "r²SCAN+rVV10 forces on displaced atoms in VASP, 17 runs (49 atoms): 924 to 2,357 s each on 32 vCPUs (AMD EPYC, Intel Xeon).", "r²SCAN+rVV10 relaxation under constant forces in VASP, 7 runs (49 atoms): 2,012 to 2,755 s each on 32 vCPUs (AMD EPYC, Intel Xeon).", "r²SCAN+rVV10 levels on a fine mesh in VASP (49 atoms): 1,414 s on 32 vCPUs (Intel Xeon).", "PBEsol relaxation under constant forces in VASP, 4 runs (49 atoms): 498 to 1,303 s each on 32 vCPUs (AMD EPYC).", "PBEsol levels on a fine mesh in VASP, 3 runs (49 atoms): 677 to 1,078 s each on 32 vCPUs (AMD EPYC, Intel Xeon).", "LDA relaxation in VASP, 2 runs (49 atoms): 392 to 1,198 s each on 32 vCPUs (AMD EPYC, Intel Xeon).", "LDA forces on displaced atoms in VASP, 12 runs (49 atoms): 158 to 1,547 s each on 32 vCPUs (AMD EPYC, Intel Xeon).", "LDA permittivity and Born charges by perturbation theory in VASP (49 atoms): 3,167 s on 32 vCPUs (AMD EPYC).", "LDA relaxation under constant forces in VASP, 3 runs (49 atoms): 983 to 1,256 s each on 32 vCPUs (AMD EPYC, Intel Xeon).", "LDA levels on a fine mesh in VASP (49 atoms): 595 s on 32 vCPUs (Intel Xeon).", "HSE06 single point in VASP, 2 runs (49 atoms): 1,575 to 1,635 s each on 32 vCPUs (AMD EPYC).", "dielectric-dependent hybrid single point in VASP (49 atoms): 2,196 s on 32 vCPUs (AMD EPYC)."]}